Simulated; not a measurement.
{"formula": "Rh2CrGa", "space_group": "Fm-3m", "property": "magnetocrystalline anisotropy and orbital moments", "method": {"name": "r²SCAN with spin–orbit coupling, in the projected form, by second variation, summed by tetrahedra", "program": "dft", "known_error": "On 20 ferromagnetic metals in our tests, given their measured structures and orders, it had the measured easy direction for 16 and the anisotropy constant within a factor of two for 10, but another order can reverse its sign. r²SCAN has no unique form for spins that can tilt. On 60 random magnets with small cells, in the DFT code but with smearing, older PAW data and coarser k-meshes, the spin–orbit part in its multicollinear form, which we trust less, differed from the projected form's by a median of 21%, and had the other sign for 6. In the projected form, second variation came within 10% of self-consistent runs for 56 of the 58 of those that had both."}, "notes": ["In the calculated order, spins are opposed in half of the Cr–Cr pairs at 4.26 Å and in all at 6.02 Å. The real crystal's pattern can be another.", "The anisotropy is for 0 K, and includes the dipolar energy. We haven't tested the orbital moments against measurements.", "The remaining notes are on the crystal's structure and ground state.", "r²SCAN can give a metal moments that are too large, or that the real one lacks, and can choose the wrong order."], "values": {"anisotropy_constant_MJ_per_m3": 0.057, "anisotropy_energy_meV_per_magnetic_atom": 0.019, "easy_axis": "[1 1 −1]", "direction_is_clear_of_the_k_point_error": false, "orbital_moments_μB": {"spins along [1 1 −1]": {"Rh": -0.015, "Cr": 0.02}, "spins along [1 −1 0]": {"Rh": -0.004, "Cr": 0.025}}}, "structure": {"cell": {"a": 6.018}, "sites": [["Rh", "8c", 0.25, 0.25, 0.25], ["Cr", "4a", 0, 0, 0], ["Ga", "4b", 0.5, 0.5, 0.5]], "relaxed_in": "r²SCAN", "starting_structure": "a calculated one from the Open Quantum Materials Database"}, "ground_state": {"method": "r²SCAN", "program": "dft", "energy_above_hull_meV_per_atom": 0, "magnetic_order": "antiferromagnetic"}, "notes_on_the_results": {"notes": ["Spin–orbit coupling is added to the collinear state by second variation. In r²SCAN the spin moments within atomic spheres are Rh ±0.04, Cr ±2.92 μB.", "The easy axis comes out as [1 1 −1]. Spins at right angles to it, along [1 −1 0], cost 0.0195 meV per magnetic atom more, so K = 0.057 MJ/m³, to within about 0.071 from the k-points and how they are summed. K is too near its error, so which direction is easier isn't settled. The order has less symmetry than the crystal, and this is for the domain whose spins are reversed by the shortest step along [110] and kept by that along [011].", "In meV per magnetic atom, the energy along [1 −1 0] less that along [1 1 −1] is made of +0.123 from spin–orbit coupling in second variation with smearing, −0.048 from removing the smearing and −0.056 from the dipolar fields between the atoms (without a sample's shape). Half the change in each element's spin–orbit energy is Rh +0.071, Cr +0.080, Ga −0.003. That splits what two elements cause together equally between them, and would add up to the first part if second order were exact.", "Orbital moments are means over a site's atoms, projected on orthogonalised (Löwdin) atomic orbitals, in second variation, and positive where parallel to the atom's spin.", "The dipolar part is summed over the spin density of the run without spin–orbit coupling. It leaves out each atom's field on itself, taking an atom to be all the points that lie nearest to it.", "In its projected form, r²SCAN sees the spin density only along the direction that is being tested, so a tilt of the spins away from that direction has no exchange field.", "The finest k-mesh has 10,584 points. The directions' energies are summed on it by tetrahedra, which have no smearing but converge more slowly with the k-mesh. The density, the spin and orbital moments and the elements' shares have a Gaussian smearing of 0.1 eV. The PAW data and the cutoff, of 528 eV, are the defaults of the DFT code."]}, "run_times": {"this_property": ["r²SCAN single point (8 atoms, 392 k-points, spin-polarised): 16 s on 4 vCPUs (Intel Xeon).", "NumPy and SciPy, dipolar sum over the spin density: 3 s on 4 vCPUs (Intel Xeon).", "r²SCAN single point with force-theorem magnetic anisotropy, continued from the converged state, 3 runs (8 atoms, 392 k-points, spin-polarised): from 82 s to 19 min (10,584-point k-mesh for the non-self-consistent bands) on 4 vCPUs (Intel Xeon), summing to 25 min.", "Together these used 1.7 vCPU-hours."]}}